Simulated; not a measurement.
{"formula": "Hf2NiPt", "space_group": "Amm2", "property": "electric field gradients and quadrupole couplings", "method": {"name": "r²SCAN", "program": "our DFT code", "known_error": "These runs use's own PAW data, which differ from the ground state's."}, "notes": ["The gradients are for atoms at rest. Vzz is the tensor's principal value of largest size. A coupling is the size of eQVzz/h, for the isotope's tabulated quadrupole moment Q (Stone, IAEA, INDC(NDS)-0833, 2021). A site's number counts its element's sites in the structure's order.", "Spin–orbit coupling is left out, which can move the gradients at and beside Hf and Pt. In our tests it moved some heavy elements' by next to nothing, and Bi's in Bi₂Se₃ by over half.", "We haven't compared a gradient at Pt with measurement, so the known error doesn't cover it."], "caution": "Some of these results are doubtful; see the notes after them.", "values": {"sites": {"Hf1": {"Vzz_1e21_V_per_m2": 3.18, "asymmetry": 0.97, "isotope": "177Hf", "quadrupole_coupling_size_MHz": 259, "highest_NQR_line_MHz": 49.9}, "Hf2": {"Vzz_1e21_V_per_m2": -7.97, "asymmetry": 0.53, "isotope": "177Hf", "quadrupole_coupling_size_MHz": 649, "highest_NQR_line_MHz": 135}, "Ni": {"Vzz_1e21_V_per_m2": 4.57, "asymmetry": 0.78, "isotope": "61Ni", "quadrupole_coupling_size_MHz": 17.9, "highest_NQR_line_MHz": 9.8}, "Pt": {"Vzz_1e21_V_per_m2": 35.4, "asymmetry": 0.14, "Vzz_axis": "along b"}}}, "structure": {"cell": {"a": 4.154, "b": 3.333, "c": 10.085}, "sites": [["Hf", "2a", 0, 0, 0], ["Hf", "2b", 0.5, 0, 0.2848], ["Ni", "2a", 0, 0, 0.7363], ["Pt", "2b", 0.5, 0, 0.5602]], "relaxed_in": "r²SCAN", "starting_structure": "a calculated one from the Open Quantum Materials Database"}, "ground_state": {"method": "r²SCAN", "program": "our DFT code", "energy_above_hull_meV_per_atom": 20, "magnetic_order": "none"}, "notes_on_the_results": {"notes": ["By Löwdin's projections in our DFT code, Pt's d orbitals hold 8.85 electrons, and dxy + dx²−y² − (dxz + dyz)/2 − dz² is −0.06, with z along the axis of Vzz. These counts move charge from anions to cations, so they compare only between sites with like neighbours, and to about 0.03 electron. A positive imbalance makes Vzz more positive, but uneven p orbitals, which aren't counted, often outweigh it.", "The gradient at Pt is what is left of large parts that cancel.", "The gradient at Ni is less sure than the known error says. In our repeats of gradients over 0.3 × 10²¹ V/m² that passed our other checks, our DFT code's and VASP's sizes differed by over a quarter at 17 of 48 sites of Ni, against 4% of the sites of most other elements.", "At Hf1, Hf2 and Ni, a coarser mesh of k-points may change the gradient by up to a quarter, or by 0.04 × 10²¹ V/m² where it is small.", "Where the asymmetry is near 1, Vzz's sign and axis say little.", "The remaining notes are on the crystal's structure and ground state.", "Another structure of this formula, one from Alexandria in space group P2_1/m, lies 14 meV per atom below the crystal."]}, "run_times": {"this_property": ["Our DFT code, r²SCAN single point with electric field gradients (4 atoms, 14,592 k-points): 1.9 min on 16 vCPUs (Intel Xeon).", "Our DFT code, r²SCAN single point with electric field gradients on a coarser k-mesh as a check (4 atoms, 5,616 k-points): 2.3 min on 4 vCPUs (Intel Xeon).", "Our DFT code, r²SCAN single point (4 atoms, 3,000 k-points): 68 s on 4 vCPUs (AMD EPYC).", "Together these used 44 vCPU-minutes."]}}